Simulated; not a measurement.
{"formula": "Hf5Sn4", "space_group": "P6_3/mcm", "property": "optical response and colour of a metal", "method": {"name": "r²SCAN", "program": "dft", "known_error": "In our tests on 21 metals, its reflectance near 633 nm missed the measured one by 4 percentage points in the median, but by 19 to 28 in copper, TiN and AuAl₂, and in an earlier test by 38 in VN."}, "notes": ["The spectrum is that of independent particles, without local fields or spin–orbit coupling. The free electrons' damping isn't calculated, but taken as 0.1 eV. The transitions between bands are smeared by 0.1 eV, and their lifetimes, which would smooth peaks and dips, are left out.", "A reflectance is a flat surface's at normal incidence, and the colour is that of its mirror reflection in daylight. They and ε are means over polarisations. The film is free-standing and has that mean ε, and the sunlight is AM1.5G. The sphere is far smaller than the wavelength, and a value for a range is a mean over photon energy. The dip is the lowest clear local minimum from 390 to 750 nm, and its place is only rough.", "The lowest plasmon is taken as the first energy at which ε₁ rises through zero with an ε₂ under 2, or under 5 if that zero is sharp. The strongest peak of energy loss can lie far higher. Over 8 eV ε₁ often grazes zero, so the plasmon can be many eV wide, and another zero could have counted. Its energy hasn't been tested against measurement."], "caution": "The crystal's structure or ground state is in some doubt; see the notes after the results.", "values": {"unscreened_plasma_energy_of_free_electrons_eV": 3.12, "least_unscreened_plasma_energy_over_polarisations_eV": 2.53, "polarisation_of_plasmon_and_onset": "along c", "lowest_plasmon_eV": 16.52, "interband_onset_eV": null, "reflectance_percent": {"450 nm": 46, "550 nm": 49, "633 nm": 52, "650 nm": 52}, "permittivity_at_633_nm": {"ε1": 4.6, "ε2": 21}, "dip_in_reflectance": {"wavelength_nm": 480, "reflectance_percent": 45}, "interband_ε2": {"0.5 eV": 40, "0.75 eV": 29, "1 eV": 29, "1.25 eV": 24, "1.5 eV": 21, "2 eV": 20, "3 eV": 16, "5 eV": 12}, "colour_CIELAB": {"L*": 76, "a*": 2, "b*": 4, "C*": 4}, "sunlight_absorbed_by_an_opaque_piece_percent": 47, "daylight_through_a_10_nm_film_percent": 25, "width_of_hyperbolic_range_eV": 0.0, "absorption_of_a_small_sphere_in_water_um2_per_um3": {"400 to 700 nm": 13, "700 to 1350 nm": 5.0}, "mean_interband_ε2_from_800_to_2500_nm": 27}, "structure": {"cell": {"a": 8.732, "c": 5.883}, "sites": [["Hf", "4d", "1/3", "2/3", 0], ["Hf", "6g", 0.2815, 0, 0.25], ["Sn", "2b", 0, 0, 0], ["Sn", "6g", 0.6127, 0, 0.25]], "relaxed_in": "r²SCAN", "starting_structure": "a calculated one from the Materials Project"}, "ground_state": {"method": "r²SCAN", "program": "dft", "energy_above_hull_meV_per_atom": 0, "magnetic_order": "none"}, "notes_on_the_results": {"notes": ["The DFT code found the electrons' ground state again for the spectrum, with its own PAW datasets, at the structure that an earlier build had relaxed. The spectrum's ε₁ includes, at each photon energy, the part from the empty bands above those that are summed, and from the atoms' cores where their datasets allow that.", "The free electrons' plasma energy is 3.12 eV (2.5 across c and 4.1 along c). The plasmon is given for light polarised along c, where the crystal conducts best. That polarisation's ε₁ first rises through zero at 1.36 eV, but with an ε₂ of 24 that is too damped to count as a plasmon. The lowest zero that is sharp, or has little loss, is the plasmon at 16.52 eV.", "For light polarised along c, the ε₂ of the transitions between bands is already over 1 at 0.3 eV, the lowest energy that is looked at, so no onset is given. A clear window, in which it stays under 1 just above the plasmon, is looked for only where the plasmon lies under 5 eV.", "At 633 nm, by axis, ε is 7.4 + 21i across c and −1.0 + 19i along c. Depending on the polarisation, it reflects 51% across c and 54% along c, a contrast of 3 points.", "The absorption of a small sphere of it in water has no strong, clear peak between 0.5 and 5 eV, but rises to 40 μm² per μm³ by 5 eV. The sphere's plasmon needs ε₁ near −3.5 and a small ε₂.", "From 0.60 eV to 1.36 eV, ε₁ is negative for one polarisation and positive for another, and that is the widest of several such stretches. But to count as hyperbolic it has to be larger in size than ε₂ in both, and no such range is 0.05 eV wide. Within that stretch it comes nearest at 0.74 eV, where ε is 9.5 + 30i across c and −11 + 33i along c.", "The remaining notes are on the crystal's structure and ground state.", "Learned potentials relaxed some other structures of this formula and put them higher, and DFT didn't calculate them, so one may still be lower."]}, "run_times": {"this_property": ["r²SCAN single point with independent-particle optics (18 atoms, 200 k-points, 162 empty bands, k·p interpolation between the k-points): 8.2 min on 16 vCPUs (Intel Xeon)."]}}